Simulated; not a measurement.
{"formula": "Rb3USb3Se8", "space_group": "R-3m", "property": "Mössbauer parameters", "of": {"nucleus": "121Sb"}, "method": {"name": "r²SCAN+rVV10", "program": "dft", "known_error": "In our tests its isomer shifts missed 16 measured ones by 0.5 mm/s on average, and its quadrupole couplings missed 83 measured ones of various elements, three of them Sb's, by 10% in the median."}, "notes": ["The parameters are for atoms at rest. Velocities are for the γ ray of 37.13 keV. The coupling is eQVzz, for the ground level's tabulated quadrupole moment Q of −543 mb (Stone, IAEA, INDC(NDS)-0833, 2021).", "The hyperfine field rests on the calculated magnetic order, leaves out its orbital and dipolar parts, and isn't given as a value. At Sb in Pd₂MnSb it was 15% too large (Phys. Rev. C 13, OSTI 7362589).", "The isomer shift is against InSb, from the density at the nucleus by a straight line that is fitted to the measured shifts of 16 sites. In our tests that line put InSb itself at +0.47 mm/s, and not at zero. How well it ranks similar crystals hasn't been tested.", "Spin–orbit coupling is left out, which can move the gradients at and beside U and Sb. In our tests it moved some heavy elements' by next to nothing, and Bi's in Bi₂Se₃ by over half.", "The gradients are those of the magnetic state, whose order, uneven filling of the orbitals or slight distortion can give a site a gradient or an asymmetry that the structure's symmetry forbids.", "Where the asymmetry is near 1, the signs and Vzz's axis say little.", "A range runs over a site's atoms, which the magnetic state makes differ.", "The remaining notes are on the crystal's structure and ground state.", "A partly filled 5f shell has several states in r²SCAN, and a calculation can end in one that is up to 0.1 eV per atom above the lowest, with another gap and another ranking of the magnetic orders.", "The ground state's moments on uranium are the spins alone, without the orbital moments that spin–orbit coupling brings. The real moments on uranium, and their order, may be quite different, or they may vanish.", "r²SCAN puts the filled 5f levels of uranium too high and the empty ones too low, so the real gap may be much wider than r²SCAN's.", "With spin–orbit coupling a gap in r²SCAN+rVV10 is usually too narrow, so it needn't be nearer the real one than the gap without.", "r²SCAN+rVV10 can choose the wrong magnetic order, or give one to a crystal that really has none."], "caution": "The crystal's structure or ground state is in some doubt; see the notes after the results.", "values": {"sites": {"Sb": {"isomer_shift_mm_per_s": -8.27, "quadrupole_coupling_mm_per_s": {"from": -1.63, "to": -1.5}, "Vzz_1e21_V_per_m2": {"from": 3.42, "to": 3.72}, "asymmetry": {"from": 0.57, "to": 0.83}, "contact_hyperfine_field_T": null}}}, "structure": {"cell": {"a": 8.349, "c": 24.1}, "sites": [["Rb", "9d", 0.5, 0, 0.5], ["U", "3a", 0, 0, 0], ["Sb", "9e", 0.5, 0, 0], ["Se", "6c", 0, 0, 0.2667], ["Se", "18h", 0.1649, 0.8351, 0.0648]], "relaxed_in": "r²SCAN+rVV10", "starting_structure": "a calculated one from the Alexandria database"}, "ground_state": {"method": "r²SCAN+rVV10", "program": "dft", "energy_above_hull_meV_per_atom": 27, "magnetic_order": "antiferromagnetic"}, "notes_on_the_results": {"notes": ["At Sb the calculation gives a contact hyperfine field of size 0.0 to 9.2 T.", "By Löwdin's projections, Sb's valence shell holds 1.95 s and 2.34 p electrons, of which the p orbital along the axis of Vzz holds 0.75 electrons, and the two across it 0.79 each on average. These counts move charge from anions to cations, so they compare only between sites with like neighbours, and to about 0.03 electron. In our tests an imbalance of under 0.2 electron followed the gradient poorly. In a few test crystals an s electron was worth about −19 mm/s of shift, and a p electron +1.", "The remaining notes are on the crystal's structure and ground state.", "In its magnetic order, a distortion shifts atoms by up to 0.02 Å, which is averaged out in the structure that is given.", "The ground state's band edges weren't searched for again with spin–orbit coupling, so its gap with that may be too wide."]}, "run_times": {"this_property": ["r²SCAN+rVV10 single point with electric field gradients (30 atoms, 48 k-points, spin-polarised): 45 min on 16 vCPUs (Intel Xeon).", "r²SCAN+rVV10 single point (30 atoms, 48 k-points, spin-polarised): 29 min on 16 vCPUs (Intel Xeon).", "Together these used 20 vCPU-hours."]}}